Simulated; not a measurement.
{"formula": "Y2Co5Ga4", "space_group": "Fmmm", "property": "plasma frequency and Fermi velocity", "method": {"name": "r²SCAN", "program": "The DFT code and BoltzTraP2 26.3.1", "known_error": "In our tests on 28 metals, its plasma frequencies missed the measured ones by 13% in the median and were mostly too high, most of all in the magnets Fe and FeSn, at 1.7 and 2.6 times the measured."}, "notes": ["BoltzTraP2 interpolated the bands from 1352 irreducible k-points. The sums over the Fermi surface are at 300 K, without spin–orbit coupling. The plasma frequency is Drude's, unscreened. All electrons are taken to have one mean free path λ, which isn't calculated. Correlations that make electrons heavier are left out.", "These are the figures of the magnetic order that is given, and can change much with that order.", "The remaining notes are on the crystal's structure and ground state.", "r²SCAN puts the magnetic metals Cr, Fe and Co too low in energy beside many of their compounds, so one that has been made can seem unstable, most of all where that element is among its competing phases.", "r²SCAN can give a metal moments that are too large, or that the real one lacks, and can choose the wrong order."], "caution": "The crystal's structure or ground state is in some doubt; see the notes after the results.", "values": {"plasma_frequency_eV": 2.77, "rms_fermi_velocity_1e5_m_per_s": 3.34, "resistivity_times_mean_free_path_1e-16_ohm_m2": 23.3, "lowest_plasma_frequency_eV": 2.63, "highest_plasma_frequency_eV": 3.04, "resistivity_times_mean_free_path_along_best_axis_1e-16_ohm_m2": 22.1, "resistivity_times_mean_free_path_along_worst_axis_1e-16_ohm_m2": 25.1, "spin_polarisation_of_current_percent": 70}, "structure": {"cell": {"a": 5.356, "b": 9.171, "c": 14.269}, "sites": [["Y", "8i", 0, 0, 0.3691], ["Co", "4a", 0, 0, 0], ["Co", "8e", 0.25, 0.25, 0], ["Co", "8f", 0.25, 0.25, 0.25], ["Ga", "16m", 0, 0.1526, 0.1316]], "relaxed_in": "r²SCAN", "starting_structure": "a calculated one from the Alexandria database"}, "ground_state": {"method": "r²SCAN", "program": "dft", "energy_above_hull_meV_per_atom": 145, "magnetic_order": "ferromagnetic", "kind_of_order_is_decided_in_this_method": false}, "notes_on_the_results": {"notes": ["The plasma frequency is 3.04 eV along c, 2.63 along a and 2.63 along b, with a root mean square of 2.77.", "The resistivity times λ is 22.1 × 10⁻¹⁶ Ω m² along c, 22.9 along a and 25.1 along b, with a harmonic mean of 23.3.", "The mean plasma frequency is 2.56 eV for the majority spin and 1.07 eV for the minority spin, which add in squares. In these sums the two spins have 0.29 and 0.14 states per eV and atom, with root-mean-square velocities of 3.74 and 2.28 × 10⁵ m/s. With one relaxation time, the current's spin polarisation is 70%, in favour of the majority spin.", "The remaining notes are on the crystal's structure and ground state.", "The magnetic order is undecided, since the lowest states are too close to rank with confidence."]}, "run_times": {"this_property": ["r²SCAN single point with band energies, 9 runs (11 atoms, 600 k-points, spin-polarised): from 24 s (bands at 88 k-points) to 57 s (bands at 320 k-points) on 16 vCPUs (AMD EPYC), summing to 6.2 min.", "BoltzTraP2, band interpolation and Boltzmann transport, 4 runs (11 atoms): from 5 s (13 bands, 88 irreducible k-points) to 20 s (14 bands, 1,352 irreducible k-points) on 4 vCPUs (Intel Xeon), summing to 38 s.", "Together these used 1.7 vCPU-hours."]}}